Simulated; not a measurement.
{"formula": "Pu", "space_group": "P6_3/mmc", "property": "Bader charges", "method": {"name": "r²SCAN, with Bader's analysis of the density", "program": "our DFT code", "known_error": "In our tests on over 100 crystals, our DFT code's and VASP's mean charges of an element differed by 0.01 e in the median, and by about 0.3 e at most, in perchlorates, where our DFT code's match a calculation with all the electrons."}, "notes": ["Sites are numbered by element in the order of the structure's list, and are given only where an element's atoms differ by 0.05 e or more.", "A range is over the atoms of one site, which the magnetic order or its distortion makes unlike.", "A Bader charge is not an oxidation state: in a salt it's usually smaller, and in an alloy it also counts how the atoms share the space.", "Our own script averages the atoms' charges, and gives any maximum of the density on a bond between two like atoms of a non-metal or metalloid to those atoms.", "Electrons between the atoms, as in an electride, count as an atom's unless the density has a maximum there.", "The values leave out spin–orbit coupling.", "The remaining notes are on the crystal's structure and ground state.", "A partly filled 5f shell has several states in r²SCAN, and a calculation can end in one that is up to 0.1 eV per atom above the lowest, with another gap and another ranking of the magnetic orders. In our tests, r²SCAN's volumes for metals with moments on plutonium ran from 6% too small to 10% too large.", "The ground state's moments on plutonium are the spins alone, without the orbital moments that spin–orbit coupling brings. The real moments on plutonium, and their order, may be quite different, and in many such metals they vanish.", "DFT can miss strong correlation in the 5f bands of plutonium, so the real states at the Fermi level may be quite different.", "r²SCAN can give a metal moments that are too large, or that the real one lacks, and can choose the wrong order."], "caution": "The crystal's structure or ground state is in some doubt; see the notes after the results.", "structure": {"cell": {"a": 6.605, "c": 5.373}, "sites": [["Pu", "2c", "1/3", "2/3", 0.25], ["Pu", "6h", 0.831, 0.662, 0.25]], "relaxed_in": "r²SCAN", "starting_structure": "a calculated one from the Materials Project"}, "values": {"mean_charges_e": {"Pu": 0.0}, "charges_of_unlike_sites_e": {"Pu1": -0.03, "Pu2": {"from": -0.03, "to": 0.03}}, "mean_basin_volumes_Å3": {"Pu": 25.4}}, "ground_state": {"method": "r²SCAN", "program": "our DFT code", "energy_above_hull_meV_per_atom": 55, "magnetic_order": "antiferromagnetic"}, "notes_on_the_results": {"notes": ["The remaining notes are on the crystal's structure and ground state.", "The crystal's relaxation moved far from the starting structure.", "The crystal's relaxation began in space group P6_3/m with 8 atoms in the primitive cell, and ended within 0.03 Å of the higher symmetry of space group P6_3/mmc.", "The crystal lies 55 meV per atom above another structure of this formula, one from the Materials Project in space group C2/m.", "In its magnetic order, a distortion strains the crystal by up to 0.5% and shifts atoms by up to 0.10 Å, which is averaged out in the structure that is given."]}, "run_times": {"this_property": ["Our DFT code, r²SCAN single point with Bader charges (8 atoms, 504 k-points, spin-polarised): 71 s on 16 vCPUs (AMD EPYC)."]}}